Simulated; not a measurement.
{"formula": "RbFe(HPO3)2", "space_group": "P6_3mc", "property": "refractive index and optical absorption", "method": {"name": "r²SCAN+U by independent particles, moved to HSE06's gap, without excitons, local fields, phonons or spin–orbit coupling", "program": "dft", "known_error": "We have no test on magnets, and in our tests on 54 other crystals with direct gaps over 1.2 eV, it missed the refractive index measured below the gap by 3% on average."}, "notes": ["In a magnet one shift for all transitions is crude, and those within an ion's own shell, which colour many such crystals, are missing.", "The onsets share the error of HSE06's gap. In our tests on 44 magnetic insulators of 3d metals, HSE06 missed the measured gap, mostly an edge of absorption, by 0.7 eV on average, and was usually too wide.", "The remaining notes are on the crystal's structure and ground state.", "In our tests on oxides, the gap in r²SCAN with a U missed measured ones by 0.5 eV on average, and was about as often too wide as too narrow.", "r²SCAN+U can choose the wrong magnetic order, or give one to a crystal that really has none."], "caution": "Some of these results are doubtful; see the notes after them.", "structure": {"cell": {"a": 5.357, "c": 12.729}, "sites": [["Rb", "2b", "1/3", "2/3", 0], ["Fe", "2b", "1/3", "2/3", 0.2948], ["H", "2a", 0, 0, 0.24], ["H", "2b", "1/3", "2/3", 0.5602], ["P", "2a", 0, 0, 0.3492], ["P", "2b", "1/3", "2/3", 0.6705], ["O", "6c", 0.1569, 0.8431, 0.3875], ["O", "6c", 0.4917, 0.5083, 0.7016]], "relaxed_in": "r²SCAN+U (U = 2.5 eV on Fe)", "starting_structure": "a calculated one from the Materials Cloud three-dimensional crystals database, as copied in the data set Massive Atomic Diversity"}, "values": {"refractive_index_at_long_wavelengths": 1.68, "electronic_permittivity": 2.81, "refractive_index_at_589_nm": 1.71, "refractive_index_at_589_nm_by_polarisation": {"across c": 1.73, "along c": 1.66}, "birefringence_at_long_wavelengths": 0.063, "birefringence_at_589_nm": 0.073, "abbe_number": 27, "onset_of_direct_absorption_at_1_per_μm_eV": 3.94, "onset_above_band_gap_eV": 0.2, "onset_of_direct_absorption_at_10_per_μm_eV": 4.21, "direct_absorption_at_589_nm_per_μm": 0, "efficiency_of_an_ideal_solar_cell_0.5_μm_thick_by_direct_absorption_percent": 0.1}, "ground_state": {"method": "r²SCAN+U", "program": "dft", "energy_above_hull_meV_per_atom": 26, "magnetic_order": "antiferromagnetic"}, "notes_on_the_results": {"notes": ["Every transition is moved up by 1.15 eV, which makes the least direct gap 3.74 eV, as in HSE06. That is also its band gap.", "The transition across r²SCAN+U's least direct gap is forbidden or nearly so: its Kane energy 2|p|²/m is under 0.01 eV. No transition at that point up to 3.0 eV higher has a mean Kane energy of 1 eV.", "Some polarisation reaches 1 per μm at 3.88 eV, and at 4.02 eV all of them do, a spread of 0.14 eV. By axis, it is first reached at 3.92 eV across c and 4.02 eV along c.", "Up to 11 eV, the mean ε₂, smoothed, has 6 peaks, of which the lowest in energy and the most prominent are 1.7 at 4.4 eV, 1.5 at 6.2 eV, 2.8 at 9.7 eV and 2.9 at 10.5 eV.", "The order of its spins splits polarisations that the given structure makes alike, so the spread of the onsets is unsure, and the birefringence may owe something to that order."]}, "run_times": {"this_property": ["HSE06 single point with band energies (48 atoms, 18 k-points, bands at 6 k-points, spin-polarised): 93 s on 32 vCPUs (AMD EPYC).", "r²SCAN+U single point with independent-particle optics, 2 runs (48 atoms, 72 k-points, spin-polarised): 87 s (1 k-point for the optics, 94 empty bands) and 53 min (158 empty bands) on 16 vCPUs (AMD EPYC).", "Together these used 15 vCPU-hours."]}}